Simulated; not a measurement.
{"formula": "BaTi2O5", "space_group": "C2", "property": "barrier to an ion's migration", "of": {"ion": "Ba", "charge": 2, "mechanism": "vacancy", "path": "the easiest"}, "method": {"name": "HSE06 in a supercell, on paths from nudged elastic bands in the learned potential PET-MAD", "program": "The DFT code, with UPET 0.3.1 and ASE 3.30 for the paths", "known_error": "In our tests on 21 barriers of charged defects in insulators, nearly all of them vacancies, HSE06 missed the measured one by 0.16 eV on average and was too low in 17, where r²SCAN missed by 0.13 eV."}, "notes": ["The barrier is the least energy, above the lowest form of one isolated vacancy, at which the hops that were found join into an endless path. The energy to make the vacancy, its binding to other defects, and zero-point motion are left out.", "The supercell has 72 atoms and repeats every 9.5 Å, with the crystal's lattice held. The vacancy is made by removing Ba²⁺, against a uniform background charge, so no polaron goes with it. The lattice is r²SCAN's, and HSE06's own could give another barrier. The potential has no notion of charge, so its own energies may be those of another charge.", "The potential's own figures and the size corrections come from structures that the learned potential PET-MAD relaxed and DFT didn't. The potential was trained on r²SCAN, and has no notion of charge.", "Each energy has its own size correction, for the strain between the defect and its periodic copies, which the potential finds in a cell of 288 atoms. By a sum over point charges, the charge's interaction with its copies makes the barrier too high by about 0.8 eV divided by the static permittivity, which wasn't calculated.", "HSE06 samples the supercell's whole zone with one special k-point.", "An element's sites are numbered in the order in which the structure lists them.", "The search follows a limited number of forms and hops, and can miss a lower path.", "Fixed settings of the search for hops, unless a run says otherwise: BFGS relaxes the defect's forms to 0.015 eV/Å or for 150 steps, whichever comes first. Each hop is first relaxed halfway along, in up to 5 of the roomiest ways past the atoms in between. Only hops that may bear on a barrier, and a few more, get a band, by one of those ways. Another way gets one only if its middle lies below that band's top, so a lower way can be missed. A band starts with 5 to 9 images between its ends, and has springs of 1 eV/Å² and the improved tangent. FIRE moves it to 0.3 eV/Å or for 25 steps, and then, with its top image climbing and looser limits for the others, to 0.04 eV/Å or for 80 steps. A band that passes a resting place is split there. A top image that hasn't settled is then moved on its own, by BFGS. A hop is given up if its ends relax to other places, if over 0.12 eV/Å is left on its top image, or if an atom jumps over 2.2 Å between images. In a larger cell BFGS relaxes each form and saddle to 0.01 eV/Å or for 110 steps, with a saddle kept from moving along its band. Any band still running 120 minutes into the search is stopped, and so is any relaxation at 180 minutes.", "Fixed settings of DFT's correction of a hop: it takes up to 10 quasi-Newton steps, which start from the potential's force constants and move no atom over 0.2 Å. They end once the next is predicted to change the energy by under 0.02 eV, or 0.06 after the last that is allowed, and that change is added. A saddle whose first forces reach 0.15 eV/Å (rms) is also tested by a step off it, if any step is left. HSE06 takes its own such steps after the semilocal functional's, from that one's geometry and force constants wherever it has settled the cell.", "The remaining notes are on the crystal's structure and ground state.", "The gap in r²SCAN is typically 20 to 30% too narrow, by our tests."], "values": {"barrier_eV": 2.61, "path_crosses_the_crystal": "along b", "hops_calculated_in_DFT": [{"between": "Ba2 and Ba2", "length_Å": 3.93, "direction": "along b", "saddle_above_the_lowest_form_eV": 2.61}, {"between": "Ba2 and Ba2", "length_Å": 4.4, "saddle_above_the_lowest_form_eV": 2.73}], "neighbours_of_the_moving_ion": {"at_the_limiting_saddle": "3 O at 2.28 to 2.64 Å, 3 more O at 2.85 to 2.90 Å and 3 Ti at 3.07 to 3.49 Å", "nearest_other_atom_there": "Ti at 3.67 Å", "nearest_O_there_had_they_not_moved": "1.62 to 2.82 Å", "nearest_O_when_it_is_on_its_lattice_site": "9 at 2.68 to 3.03 Å"}, "size_correction_in_the_barrier_eV": -0.46, "by_the_learned_potential_alone": {"barrier_eV": 2.83, "energies_along_the_limiting_hop_without_size_correction_eV": [0.13, 0.51, 1.58, 2.78, 3.29, 2.62, 1.47, 0.48, 0.13], "limiting_hop_bows_by_Å": 0.3}}, "structure": {"cell": {"a": 16.902, "b": 3.926, "c": 9.475, "beta": 102.98}, "sites": [["Ba", "2a", 0, 0, 0], ["Ba", "4c", 0.1317, 0.9979, 0.4836], ["Ti", "4c", 0.0387, 0.4714, 0.7095], ["Ti", "4c", 0.1665, 0.5054, 0.1955], ["Ti", "4c", 0.2064, 0.5098, 0.8729], ["O", "2b", 0, 0.51, 0.5], ["O", "4c", 0.035, 0.0162, 0.7093], ["O", "4c", 0.0577, 0.5111, 0.2111], ["O", "4c", 0.1084, 0.5051, 0.9263], ["O", "4c", 0.1525, 0.5059, 0.6858], ["O", "4c", 0.1753, 0.0065, 0.1627], ["O", "4c", 0.2109, 0.5032, 0.3776], ["O", "4c", 0.2352, 0.0073, 0.8991]], "relaxed_in": "r²SCAN", "starting_structure": "a measured one from the Crystallography Open Database"}, "ground_state": {"method": "r²SCAN", "program": "dft", "energy_above_hull_meV_per_atom": 5, "magnetic_order": "none"}, "notes_on_the_results": {"notes": ["As the potential relaxes it, without DFT, the vacancy is lowest at Ba1. It is 0.23 eV higher at Ba2.", "For comparison, r²SCAN by the DFT code puts the limiting saddle 2.85 eV above the same form of the vacancy, with the same correction for the cell's size, where HSE06 has 2.61.", "On the vacancy as r²SCAN had relaxed it, HSE06 found forces of 0.30 eV/Å (rms), and took 1 step, which moved atoms by up to 0.02 Å. On the saddle as r²SCAN had relaxed it, HSE06 found forces of 0.30 eV/Å (rms), and took 1 step, which moved atoms by up to 0.09 Å.", "Of 9 candidate hops, the potential has a finished band for 2. Those with no finished band include one from Ba1 to Ba1, of 3.93 Å along b, whose roughly relaxed middle lies at 4.07 eV.", "In the supercell the potential has 3.29 eV for the saddle that limits its own easiest path, and on the same structures, with no atom moved, a second potential, PET-OMat, has 3.44 eV."]}, "run_times": {"this_property": ["HSE06 single point, 9 runs: from 29 s (24 atoms, 25 k-points) to 57 s (71 atoms, 1 k-point, charged cell) on 16 vCPUs (AMD EPYC), summing to 7.1 min.", "r²SCAN single point, 7 runs: from 12 s (24 atoms, 25 k-points) to 38 s (71 atoms, 1 k-point, charged cell) on 4 vCPUs, summing to 3.3 min.", "The learned potential PET-MAD, relaxations and nudged elastic bands for a vacancy's hops, then single points of the smaller cell in PET-OMat (71 atoms, at least 2 paths, minima and saddles relaxed again with 287 atoms): 2.9 min on 16 vCPUs (AMD EPYC).", "The learned potential PET-MAD, finite-difference Hessian to precondition DFT's steps, 3 runs (71 atoms): 47 to 56 s each on 4 vCPUs (Intel Xeon), summing to 2.6 min.", "Together these used 3.0 vCPU-hours."]}}